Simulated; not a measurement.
{"material": "Eu on BeTe(001)", "family": "semiconductors under one contact", "design": {"semiconductor": "BeTe", "face": "(001)", "contact": "Eu"}, "method": "Our DFT code. The contact is strained by up to 7% to fit the semiconductor's face, in up to eight orientations. For each, the learned potential PET-MAD searches where the two crystals end and how their outer atoms lie. Cells are ranked by its interface energy plus its energy for straining 1 nm of the contact. The lowest four, of those within 0.4 J/m² of the lowest, are relaxed in r²SCAN with PAW at 480 eV. Each alternates semiconductor and contact, with no vacuum and two interfaces, which are searched separately. Unless the face is polar, its barrier is the mean of the two. The electrostatic potential in the semiconductor's middle places the bulk's HSE06 band edges against r²SCAN's Fermi level, and the result is the mean over the cells. A cell's k-mesh is shifted to leave out the zone's centre and its other high-symmetry points, so that r²SCAN's narrow gap holds the Fermi level back less. VASP supplied the edges' small steps from the k-mesh to the true extrema, and the valence edge's rise by spin–orbit coupling.", "check_against_measurements": {"summary": "The calculated electron barriers were compared with 84 published values, for cleanly laid metals and a few silicides on 16 semiconductors, and their difference between two semiconductors under one contact was 0.42 eV off (root mean square), or 0.38 eV without two partly finished cases. Diamond, SiC, GaN and ZnO were then set aside, as their barriers had been 0.6 to 1.2 eV off in separate checks of changing the contact, and on the other eleven it was 0.30 eV off, against 0.58 eV for predicting none, with barriers that were 0.16 eV too low on average, and nearly 0.4 eV on ZnS, ZnTe and CdTe. The difference between two contacts on one III–V crystal was worse than predicting none, and so was that between two nitrides or other such compounds on Si or Ge. On Ge, counting a later comparison, six of the seven contacts that were calculated under 0.35 eV measure 0.49 to 0.60. The ordered alloys, InAs, GaSb, AlSb, AlP, BP, BAs, BeTe, CdSe, the polar faces of CdS, compound contacts on any of these but Si and Ge, hole barriers, interface energies and the effect of changing the face are unchecked.", "properties": {"electron barrier": {"bar": "missed, with an error in a change of 0.42 eV, against a bar of 0.40 and 1.50 for predicting no change, once two partly finished cases are counted", "least_change_taken_as_resolved": "0.45 eV"}}, "failed": {"a barrier's change between two contacts on one III–V crystal": "an error in a change of 0.22 eV, against a bar of 0.40 and 0.17 for predicting no change", "a barrier's change between two nitrides or other such compounds on Si or Ge": "an error in a change of 0.36 eV, against a bar of 0.40 and 0.26 for predicting no change"}}, "no_result": "1 of its 1 cells gave no result, as their electrons didn't reach self-consistency, their distances or energies were impossible, or their runs were lost.", "run_times": ["structure search with the learned potential PET-MAD, 2 runs (112 to 129 atoms): 563 to 682 s each on 16 vCPUs (AMD EPYC).", "r²SCAN relaxation in our DFT code (112 atoms): 1,158 s on 16 vCPUs (AMD EPYC).", "a step, with no result: 5,775 s on 60 vCPUs (AMD EPYC)."]}